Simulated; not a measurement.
{"formula": "Ag6Zn3Ga2", "space_group": "P-1", "property": "Bader charges", "method": {"name": "r²SCAN, with Bader's analysis of the density", "program": "our DFT code", "known_error": "In our tests on over 100 crystals, our DFT code's and VASP's mean charges of an element differed by 0.01 e in the median, and by about 0.3 e at most, in perchlorates, where our DFT code's match a calculation with all the electrons."}, "notes": ["Sites are numbered by element in the order of the structure's list, and are given only where an element's atoms differ by 0.05 e or more.", "A Bader charge is not an oxidation state: in a salt it's usually smaller, and in an alloy it also counts how the atoms share the space.", "Our own script averages the atoms' charges, and gives any maximum of the density on a bond between two like atoms of a non-metal or metalloid to those atoms.", "Electrons between the atoms, as in an electride, count as an atom's unless the density has a maximum there."], "structure": {"cell": {"a": 4.962, "b": 5.3, "c": 7.673, "alpha": 89.66, "beta": 93.48, "gamma": 116.42}, "sites": [["Ag", "2i", 0.1982, 0.1885, 0.6363], ["Ag", "2i", 0.2306, 0.3606, 0.2754], ["Ag", "2i", 0.2797, 0.5976, 0.9213], ["Zn", "1a", 0, 0, 0], ["Zn", "2i", 0.2733, 0.7171, 0.5517], ["Ga", "2i", 0.3372, 0.8971, 0.2193]], "relaxed_in": "r²SCAN", "starting_structure": "a calculated one from the Alexandria database"}, "values": {"mean_charges_e": {"Ag": -0.15, "Zn": 0.23, "Ga": 0.11}, "charges_of_unlike_sites_e": {"Ag1": -0.18, "Ag2": -0.18, "Ag3": -0.1}, "mean_basin_volumes_Å3": {"Ag": 17.9, "Zn": 14.0, "Ga": 15.6}}, "ground_state": {"method": "r²SCAN", "program": "our DFT code", "energy_above_hull_meV_per_atom": 39, "magnetic_order": "none"}, "run_times": {"this_property": ["Our DFT code, r²SCAN single point with Bader charges (11 atoms, 504 k-points): 31 s on 16 vCPUs (AMD EPYC)."]}}